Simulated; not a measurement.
{"material": "amorphous As₂₅Se₆₀Te₁₅", "nominal_atomic_percent": {"As": 25.0, "Se": 60.0, "Te": 15.0}, "how_its_cells_were_made": "A learned potential (a NEP) cooled 6 melts of about 100 atoms (starting temperature 1200 K) at 0.7 K/ps, under 0.3 GPa, and another, PET-MAD, annealed them. VASP, in r²SCAN+rVV10 without spin, then relaxed each glass's atoms and volume at 0 K. The melts were cooled under a load, which was chosen to bring six trial glasses near their measured densities. So fast a quench leaves more disorder than a real glass has, and the composition may really crystallise or unmix.", "cell": "Number 2 of 6. One cell's values scatter about the glass's.", "atoms_in_the_cell": {"As": 26, "Se": 61, "Te": 15}, "structure": {"method": "A learned potential's quench, last relaxed in r²SCAN+rVV10 by our DFT code.", "cubic_cell_side_angstrom": 14.558, "positions_angstrom": {"As": [[11.06, 11.26, 2.03], [4.85, 11.64, 9.61], [5.98, 2.97, 6.52], [1.05, 4.65, 13.06], [8.96, 8.65, 5.98], [12.23, 10.31, 5.19], [12.77, 2.22, 12.19], [6.93, 11.72, 4.49], [0.23, 8.14, 13.44], [12.07, 4.29, 4.42], [3.51, 1.55, 3.0], [11.21, 12.45, 12.72], [6.0, 5.31, 10.7], [5.69, 3.44, 13.42], [6.94, 8.97, 9.96], [9.63, 5.07, 12.72], [3.64, 12.23, 3.48], [12.5, 12.57, 8.15], [4.39, 0.21, 6.24], [5.45, 5.95, 4.42], [1.77, 8.91, 3.35], [8.05, 14.13, 12.47], [8.66, 5.53, 7.71], [9.91, 8.18, 13.92], [3.79, 14.52, 13.82], [2.35, 4.74, 9.75]], "Se": [[13.57, 3.71, 13.93], [3.26, 5.77, 3.38], [5.75, 10.64, 11.54], [8.8, 1.54, 13.61], [7.18, 10.97, 2.21], [10.83, 3.33, 11.27], [11.73, 13.59, 2.79], [1.41, 11.28, 3.19], [11.57, 14.49, 6.93], [3.97, 14.16, 11.49], [1.28, 3.83, 7.82], [9.5, 6.66, 10.87], [14.21, 6.6, 5.9], [11.23, 8.15, 5.28], [7.01, 13.78, 8.17], [12.3, 11.17, 14.54], [14.23, 0.03, 13.84], [3.52, 9.07, 1.77], [11.52, 3.35, 2.32], [4.66, 5.5, 12.72], [5.38, 8.34, 4.98], [8.26, 3.16, 7.37], [1.53, 2.73, 2.16], [3.66, 2.34, 14.15], [2.75, 8.64, 12.49], [13.69, 5.94, 3.69], [1.11, 11.46, 14.12], [14.55, 12.29, 6.83], [6.24, 2.83, 4.17], [11.94, 0.65, 13.9], [5.28, 7.24, 9.51], [2.52, 14.03, 2.29], [5.04, 5.2, 6.66], [8.51, 6.3, 5.41], [11.06, 5.01, 7.66], [2.73, 1.66, 5.29], [10.74, 10.53, 11.11], [5.98, 10.12, 8.1], [3.11, 10.89, 13.06], [9.03, 12.29, 13.72], [3.46, 0.49, 8.49], [4.13, 6.76, 1.44], [5.93, 4.05, 1.19], [13.62, 2.62, 5.29], [9.19, 11.78, 5.32], [0.19, 6.44, 11.65], [3.44, 12.57, 5.9], [9.13, 8.6, 8.32], [9.87, 14.29, 10.74], [2.41, 11.15, 9.51], [4.61, 3.73, 9.53], [14.3, 9.99, 6.42], [1.31, 3.11, 11.15], [12.96, 10.07, 2.9], [0.38, 6.82, 0.68], [7.79, 7.16, 13.59], [11.43, 6.22, 13.84], [12.63, 8.17, 8.69], [1.78, 5.69, 6.43], [10.04, 8.29, 1.83], [13.21, 14.25, 9.62]], "Te": [[5.99, 13.4, 0.22], [5.73, 0.69, 9.68], [9.23, 12.14, 9.56], [6.48, 14.36, 4.02], [8.24, 5.08, 1.39], [0.02, 12.74, 12.05], [7.81, 0.63, 1.47], [7.59, 8.46, 2.47], [13.33, 9.81, 10.5], [3.06, 8.9, 5.71], [1.77, 8.78, 9.96], [9.04, 3.1, 3.27], [14.21, 1.4, 3.19], [10.21, 14.13, 4.77], [11.81, 5.96, 9.91]]}}, "density": {"method": "The volume that VASP's r²SCAN+rVV10 gave after the learned potential's quench.", "known_error": "It was about 4% under the measured density in 32 chalcogenide glasses and films.", "g_per_cm3": 4.67}, "thermal_conductivity": {"method": "Calculated by the harmonic theory of Allen and Feldman, in r²SCAN+rVV10 without spin, by our plane-wave PAW DFT code. That relaxed the cell's atoms again at its volume, to 0.003 eV/Å, and found its force constants by perturbation theory, at 300 eV and Γ. They were interpolated to 4×4×4 wavevectors. The long-ranged forces of the Born charges are left out in this cell, where the filled and empty levels at that k-point, which may be a defect's, lie within 0.5 eV, and the levels there are smeared by 0.05 eV. A mode's diffusivity sums its couplings to the others by the heat flux, and we gave that sum's delta function a Gaussian's standard deviation of 0.33 meV, which is four spacings of the lower half of the modes. The modes have Bose–Einstein statistics, and the structure is frozen at every temperature. Anharmonicity, the long free paths of sound waves, any electrons' heat and a film's interfaces are left out.", "known_error": "It usually reads low, and it failed its check on changes. For about 35 chalcogenide glasses and films at room temperature, it gave a median of about 0.75 of the measured value, and 0.6 to 1.15 for eight in ten. Most bulk selenides read about 0.7, as did Ge₂Sb₂Te₅, the best-measured film, while one laboratory's films and two Te-rich glasses mostly read high. It followed the changes among bulk Ge–Ga–Se glasses, but among like tellurides it did worse than assuming none. Other temperatures are unchecked, and many such glasses soften or crystallise below 600 K.", "at_300_k_w_per_m_k": 0.143, "along_x_y_and_z_at_300_k_w_per_m_k": [0.13, 0.142, 0.157], "by_temperature_w_per_m_k": {"100 K": 0.132, "150 K": 0.138, "200 K": 0.141, "250 K": 0.143, "300 K": 0.143, "400 K": 0.144, "500 K": 0.144, "600 K": 0.145}}, "run_times": ["r²SCAN+rVV10 relaxation, perturbation theory and Allen–Feldman sums in our DFT code (102 atoms): 1,037 s on 16 vCPUs (AMD EPYC)."]}